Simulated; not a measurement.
{"formula": "Li4Zn(NH2)6", "space_group": "C222_1", "property": "Raman spectrum", "method": {"name": "harmonic modes at Γ, from force constants, Born charges and Raman tensors by perturbation theory in r²SCAN, with Placzek's formula for a powder's areas at 532 nm and 300 K, off resonance", "program": "The DFT code, with our own scripts for the modes, their symmetries and their areas", "known_error": "In our tests on 40 insulators, half of 110 measured Raman lines were met within 1.4%, and nine in ten within 7%; the line of largest area was the one that is measured strongest in 8 of 10 crystals (whose spectra we took from memory), and no efficiency was set against a measured one."}, "notes": ["Strongest means of largest area. Widths aren't calculated, and a narrow line may stand taller.", "Only a few kinds of bond are examined in naming a mode's motion, so it may also stretch others.", "Polar modes are given at their transverse frequencies, with only the Raman area that is scattered within about 15 cm⁻¹ of those. Their longitudinal and oblique waves scatter at other frequencies, and are left out of the lines, the total and the shares.", "Stability away from Γ wasn't calculated.", "The remaining notes are on the crystal's structure and ground state.", "The gap in r²SCAN is typically 20 to 30% too narrow, by our tests."], "values": {"lines_allowed_by_symmetry": 135, "strongest_line_cm-1": 3430, "strongest_line_percent_of_area": 19, "strongest_line_efficiency_1e-9_per_cm_per_sr": 120, "total_efficiency_1e-9_per_cm_per_sr": 630, "lines": [{"frequency_cm-1": 58, "symmetry": "B1", "area_percent_of_strongest": "<1", "kinetic_energy_and_motion": "Zn 53%, N 33%"}, {"frequency_cm-1": 75, "symmetry": "A", "area_percent_of_strongest": "<1", "kinetic_energy_and_motion": "Zn 42%, N 38%"}, {"frequency_cm-1": 76, "symmetry": "B3", "area_percent_of_strongest": "<1", "kinetic_energy_and_motion": "Zn 74%, N 19%"}, {"frequency_cm-1": 97, "symmetry": "B1", "area_percent_of_strongest": 10, "kinetic_energy_and_motion": "N 39%, Zn 34%"}, {"frequency_cm-1": 103, "symmetry": "B3", "area_percent_of_strongest": 1, "kinetic_energy_and_motion": "Zn 34%, N 33%, Li 22%"}, {"frequency_cm-1": 116, "symmetry": "B3", "area_percent_of_strongest": 4, "kinetic_energy_and_motion": "N 53%, Li 26%, H 16%; shifts NH₂ groups"}, {"frequency_cm-1": 116, "symmetry": "B1", "area_percent_of_strongest": 6, "kinetic_energy_and_motion": "N 42%, Zn 27%, Li 16%"}, {"frequency_cm-1": 132, "symmetry": "B1", "area_percent_of_strongest": 5, "kinetic_energy_and_motion": "N 58%, H 22%; shifts NH₂ groups"}, {"frequency_cm-1": 144, "symmetry": "B1", "area_percent_of_strongest": "<1", "kinetic_energy_and_motion": "N 55%, Li 24%, H 19%; shifts NH₂ groups"}, {"frequency_cm-1": 151, "symmetry": "A", "area_percent_of_strongest": 5, "kinetic_energy_and_motion": "N 65%, H 18%, Li 17%; shifts NH₂ groups"}, {"frequency_cm-1": 152, "symmetry": "B3", "area_percent_of_strongest": 1, "kinetic_energy_and_motion": "N 43%, H 32%; shifts NH₂ groups"}, {"frequency_cm-1": 159, "symmetry": "B3", "area_percent_of_strongest": 11, "kinetic_energy_and_motion": "N 59%, H 26%; shifts NH₂ groups"}, {"frequency_cm-1": 174, "symmetry": "B2", "area_percent_of_strongest": "<1", "kinetic_energy_and_motion": "N 56%, Zn 20%, H 18%; shifts NH₂ groups"}, {"frequency_cm-1": 187, "symmetry": "B1", "area_percent_of_strongest": "<1", "kinetic_energy_and_motion": "N 53%, H 31%; shifts NH₂ groups"}, {"frequency_cm-1": 189, "symmetry": "B3", "area_percent_of_strongest": "<1", "kinetic_energy_and_motion": "N 72%, H 21%; shifts NH₂ groups"}, {"frequency_cm-1": 192, "symmetry": "A", "area_percent_of_strongest": "<1", "kinetic_energy_and_motion": "N 43%, Zn 31%"}, {"frequency_cm-1": 193, "symmetry": "B2", "area_percent_of_strongest": "<1", "kinetic_energy_and_motion": "N 64%, H 18%; shifts NH₂ groups"}, {"frequency_cm-1": 219, "symmetry": "B2", "area_percent_of_strongest": "<1", "kinetic_energy_and_motion": "N 57%, H 22%; shifts NH₂ groups"}, {"frequency_cm-1": 237, "symmetry": "A", "area_percent_of_strongest": 5, "kinetic_energy_and_motion": "N 62%, H 20%; shifts NH₂ groups"}, {"frequency_cm-1": 238, "symmetry": "B1", "area_percent_of_strongest": "<1", "kinetic_energy_and_motion": "N 47%, H 26%, Li 25%; shifts NH₂ groups"}, {"frequency_cm-1": 242, "symmetry": "A", "area_percent_of_strongest": 6, "kinetic_energy_and_motion": "N 71%, H 22%; shifts NH₂ groups"}, {"frequency_cm-1": 243, "symmetry": "B2", "area_percent_of_strongest": "<1", "kinetic_energy_and_motion": "N 66%, H 27%; shifts NH₂ groups"}, {"frequency_cm-1": 249, "symmetry": "A", "area_percent_of_strongest": 7, "kinetic_energy_and_motion": "N 70%, H 24%; shifts NH₂ groups"}, {"frequency_cm-1": 249, "symmetry": "B2", "area_percent_of_strongest": "<1", "kinetic_energy_and_motion": "N 58%, Li 24%, H 18%; shifts NH₂ groups"}, {"frequency_cm-1": 259, "symmetry": "B3", "area_percent_of_strongest": 2, "kinetic_energy_and_motion": "N 65%, Li 20%; shifts NH₂ groups"}, {"frequency_cm-1": 275, "symmetry": "B1", "area_percent_of_strongest": 1, "kinetic_energy_and_motion": "Li 60%, N 22%, H 16%"}, {"frequency_cm-1": 281, "symmetry": "B3", "area_percent_of_strongest": 1, "kinetic_energy_and_motion": "Li 67%, N 21%"}, {"frequency_cm-1": 284, "symmetry": "B1", "area_percent_of_strongest": 2, "kinetic_energy_and_motion": "Li 62%, N 29%"}, {"frequency_cm-1": 301, "symmetry": "B1", "area_percent_of_strongest": 2, "kinetic_energy_and_motion": "N 65%, H 18%, Li 17%; shifts NH₂ groups"}, {"frequency_cm-1": 304, "symmetry": "B3", "area_percent_of_strongest": 3, "kinetic_energy_and_motion": "Li 64%, N 24%"}, {"frequency_cm-1": 311, "symmetry": "B3", "area_percent_of_strongest": "<1", "kinetic_energy_and_motion": "N 55%, H 27%, Li 16%; shifts NH₂ groups"}, {"frequency_cm-1": 319, "symmetry": "B2", "area_percent_of_strongest": "<1", "kinetic_energy_and_motion": "N 75%; shifts NH₂ groups"}, {"frequency_cm-1": 326, "symmetry": "B1", "area_percent_of_strongest": "<1", "kinetic_energy_and_motion": "Li 50%, N 33%, H 15%"}, {"frequency_cm-1": 326, "symmetry": "A", "area_percent_of_strongest": 6, "kinetic_energy_and_motion": "N 61%, H 32%; shifts NH₂ groups"}, {"frequency_cm-1": 328, "symmetry": "B2", "area_percent_of_strongest": "<1", "kinetic_energy_and_motion": "N 60%, Li 22%, H 17%; shifts NH₂ groups"}, {"frequency_cm-1": 334, "symmetry": "A", "area_percent_of_strongest": 2, "kinetic_energy_and_motion": "N 46%, Li 30%, H 24%; shifts NH₂ groups"}, {"frequency_cm-1": 340, "symmetry": "B2", "area_percent_of_strongest": "<1", "kinetic_energy_and_motion": "N 47%, Li 31%, H 20%"}, {"frequency_cm-1": 343, "symmetry": "B3", "area_percent_of_strongest": 2, "kinetic_energy_and_motion": "Li 43%, N 38%, H 18%"}, {"frequency_cm-1": 345, "symmetry": "B1", "area_percent_of_strongest": "<1", "kinetic_energy_and_motion": "H 42%, N 29%, Li 27%"}, {"frequency_cm-1": 351, "symmetry": "A", "area_percent_of_strongest": 8, "kinetic_energy_and_motion": "N 45%, H 35%, Li 21%"}, {"frequency_cm-1": 360, "symmetry": "B3", "area_percent_of_strongest": 1, "kinetic_energy_and_motion": "N 40%, H 37%, Li 20%"}, {"frequency_cm-1": 360, "symmetry": "A", "area_percent_of_strongest": 2, "kinetic_energy_and_motion": "N 47%, Li 39%"}, {"frequency_cm-1": 361, "symmetry": "B2", "area_percent_of_strongest": "<1", "kinetic_energy_and_motion": "Li 54%, N 23%, H 23%"}, {"frequency_cm-1": 362, "symmetry": "B1", "area_percent_of_strongest": "<1", "kinetic_energy_and_motion": "N 34%, H 34%, Li 32%"}, {"frequency_cm-1": 377, "symmetry": "B2", "area_percent_of_strongest": 2, "kinetic_energy_and_motion": "H 48%, N 31%, Li 20%"}, {"frequency_cm-1": 388, "symmetry": "B3", "area_percent_of_strongest": "<1", "kinetic_energy_and_motion": "Li 41%, N 35%, H 24%"}, {"frequency_cm-1": 390, "symmetry": "A", "area_percent_of_strongest": 1, "kinetic_energy_and_motion": "Li 46%, N 32%, H 21%"}, {"frequency_cm-1": 395, "symmetry": "B1", "area_percent_of_strongest": 5, "kinetic_energy_and_motion": "N 40%, Li 31%, H 22%"}, {"frequency_cm-1": 396, "symmetry": "B3", "area_percent_of_strongest": 3, "kinetic_energy_and_motion": "N 54%, H 22%, Li 15%; shifts NH₂ groups"}, {"frequency_cm-1": 397, "symmetry": "B1", "area_percent_of_strongest": 2, "kinetic_energy_and_motion": "N 45%, H 28%, Li 19%"}, {"frequency_cm-1": 403, "symmetry": "B1", "area_percent_of_strongest": 1, "kinetic_energy_and_motion": "N 53%, Li 21%, H 19%; stretches Zn–N"}, {"frequency_cm-1": 405, "symmetry": "B3", "area_percent_of_strongest": 2, "kinetic_energy_and_motion": "N 65%, Li 17%; shifts NH₂ groups"}, {"frequency_cm-1": 411, "symmetry": "A", "area_percent_of_strongest": 2, "kinetic_energy_and_motion": "N 48%, Li 30%, H 17%"}, {"frequency_cm-1": 412, "symmetry": "B2", "area_percent_of_strongest": 2, "kinetic_energy_and_motion": "N 57%, Li 24%; shifts NH₂ groups"}, {"frequency_cm-1": 413, "symmetry": "B1", "area_percent_of_strongest": 1, "kinetic_energy_and_motion": "Li 40%, N 35%, H 24%"}, {"frequency_cm-1": 427, "symmetry": "B3", "area_percent_of_strongest": "<1", "kinetic_energy_and_motion": "H 68%, Li 20%; turns NH₂ groups"}, {"frequency_cm-1": 428, "symmetry": "B2", "area_percent_of_strongest": "<1", "kinetic_energy_and_motion": "N 41%, Li 36%, H 23%"}, {"frequency_cm-1": 430, "symmetry": "A", "area_percent_of_strongest": 8, "kinetic_energy_and_motion": "N 48%, H 30%, Li 18%"}, {"frequency_cm-1": 440, "symmetry": "B3", "area_percent_of_strongest": 2, "kinetic_energy_and_motion": "Li 68%"}, {"frequency_cm-1": 451, "symmetry": "B2", "area_percent_of_strongest": "<1", "kinetic_energy_and_motion": "Li 41%, H 32%, N 27%"}, {"frequency_cm-1": 452, "symmetry": "B1", "area_percent_of_strongest": "<1", "kinetic_energy_and_motion": "H 40%, Li 38%, N 22%"}, {"frequency_cm-1": 458, "symmetry": "B2", "area_percent_of_strongest": "<1", "kinetic_energy_and_motion": "N 43%, H 38%, Li 19%"}, {"frequency_cm-1": 461, "symmetry": "A", "area_percent_of_strongest": 13, "kinetic_energy_and_motion": "N 73%; shifts NH₂ groups"}, {"frequency_cm-1": 466, "symmetry": "B3", "area_percent_of_strongest": "<1", "kinetic_energy_and_motion": "Li 37%, H 32%, N 29%"}, {"frequency_cm-1": 468, "symmetry": "A", "area_percent_of_strongest": 3, "kinetic_energy_and_motion": "H 54%, Li 23%, N 23%; turns NH₂ groups"}, {"frequency_cm-1": 468, "symmetry": "B1", "area_percent_of_strongest": "<1", "kinetic_energy_and_motion": "Li 46%, H 33%, N 20%"}, {"frequency_cm-1": 482, "symmetry": "B2", "area_percent_of_strongest": 1, "kinetic_energy_and_motion": "N 33%, H 33%, Li 30%"}, {"frequency_cm-1": 499, "symmetry": "B2", "area_percent_of_strongest": "<1", "kinetic_energy_and_motion": "Li 56%, H 23%, N 21%"}, {"frequency_cm-1": 507, "symmetry": "A", "area_percent_of_strongest": 2, "kinetic_energy_and_motion": "Li 41%, H 31%, N 26%"}, {"frequency_cm-1": 534, "symmetry": "B2", "area_percent_of_strongest": 1, "kinetic_energy_and_motion": "Li 50%, H 40%"}, {"frequency_cm-1": 538, "symmetry": "A", "area_percent_of_strongest": 3, "kinetic_energy_and_motion": "H 46%, Li 40%"}, {"frequency_cm-1": 541, "symmetry": "B3", "area_percent_of_strongest": "<1", "kinetic_energy_and_motion": "Li 66%, H 31%"}, {"frequency_cm-1": 548, "symmetry": "B1", "area_percent_of_strongest": 1, "kinetic_energy_and_motion": "Li 70%, H 24%"}, {"frequency_cm-1": 561, "symmetry": "B1", "area_percent_of_strongest": "<1", "kinetic_energy_and_motion": "Li 90%"}, {"frequency_cm-1": 571, "symmetry": "B3", "area_percent_of_strongest": "<1", "kinetic_energy_and_motion": "Li 44%, H 35%, N 20%"}, {"frequency_cm-1": 605, "symmetry": "B1", "area_percent_of_strongest": 3, "kinetic_energy_and_motion": "H 71%, Li 25%; turns NH₂ groups"}, {"frequency_cm-1": 619, "symmetry": "B3", "area_percent_of_strongest": 2, "kinetic_energy_and_motion": "H 62%, Li 34%; turns NH₂ groups"}, {"frequency_cm-1": 630, "symmetry": "B2", "area_percent_of_strongest": "<1", "kinetic_energy_and_motion": "H 91%; turns NH₂ groups"}, {"frequency_cm-1": 646, "symmetry": "A", "area_percent_of_strongest": 13, "kinetic_energy_and_motion": "H 93%; turns NH₂ groups"}, {"frequency_cm-1": 660, "symmetry": "B1", "area_percent_of_strongest": 2, "kinetic_energy_and_motion": "H 84%; turns NH₂ groups"}, {"frequency_cm-1": 666, "symmetry": "B2", "area_percent_of_strongest": "<1", "kinetic_energy_and_motion": "H 89%; turns NH₂ groups"}, {"frequency_cm-1": 672, "symmetry": "A", "area_percent_of_strongest": 12, "kinetic_energy_and_motion": "H 91%; turns NH₂ groups"}, {"frequency_cm-1": 675, "symmetry": "B3", "area_percent_of_strongest": "<1", "kinetic_energy_and_motion": "H 79%; turns NH₂ groups"}, {"frequency_cm-1": 680, "symmetry": "B3", "area_percent_of_strongest": 2, "kinetic_energy_and_motion": "H 86%; turns NH₂ groups"}, {"frequency_cm-1": 694, "symmetry": "A", "area_percent_of_strongest": "<1", "kinetic_energy_and_motion": "H 87%; turns NH₂ groups"}, {"frequency_cm-1": 699, "symmetry": "B1", "area_percent_of_strongest": 2, "kinetic_energy_and_motion": "H 84%; turns NH₂ groups"}, {"frequency_cm-1": 704, "symmetry": "B2", "area_percent_of_strongest": "<1", "kinetic_energy_and_motion": "H 87%; turns NH₂ groups"}, {"frequency_cm-1": 714, "symmetry": "B1", "area_percent_of_strongest": "<1", "kinetic_energy_and_motion": "H 81%; turns NH₂ groups"}, {"frequency_cm-1": 724, "symmetry": "A", "area_percent_of_strongest": 10, "kinetic_energy_and_motion": "H 87%; turns NH₂ groups"}, {"frequency_cm-1": 734, "symmetry": "B3", "area_percent_of_strongest": "<1", "kinetic_energy_and_motion": "H 88%; turns NH₂ groups"}, {"frequency_cm-1": 743, "symmetry": "B1", "area_percent_of_strongest": "<1", "kinetic_energy_and_motion": "H 84%; turns NH₂ groups"}, {"frequency_cm-1": 748, "symmetry": "B3", "area_percent_of_strongest": "<1", "kinetic_energy_and_motion": "H 83%; turns NH₂ groups"}, {"frequency_cm-1": 764, "symmetry": "B3", "area_percent_of_strongest": "<1", "kinetic_energy_and_motion": "H 91%; turns NH₂ groups"}, {"frequency_cm-1": 767, "symmetry": "B2", "area_percent_of_strongest": "<1", "kinetic_energy_and_motion": "H 78%, Li 16%; turns NH₂ groups"}, {"frequency_cm-1": 785, "symmetry": "B2", "area_percent_of_strongest": "<1", "kinetic_energy_and_motion": "H 91%; turns NH₂ groups"}, {"frequency_cm-1": 791, "symmetry": "A", "area_percent_of_strongest": 11, "kinetic_energy_and_motion": "H 88%; turns NH₂ groups"}, {"frequency_cm-1": 803, "symmetry": "A", "area_percent_of_strongest": 3, "kinetic_energy_and_motion": "H 92%; turns NH₂ groups"}, {"frequency_cm-1": 815, "symmetry": "B2", "area_percent_of_strongest": "<1", "kinetic_energy_and_motion": "H 91%; turns NH₂ groups"}, {"frequency_cm-1": 819, "symmetry": "B1", "area_percent_of_strongest": "<1", "kinetic_energy_and_motion": "H 91%; turns NH₂ groups"}, {"frequency_cm-1": 1522, "symmetry": "B3", "area_percent_of_strongest": "<1", "kinetic_energy_and_motion": "H 92%; bends NH₂ groups"}, {"frequency_cm-1": 1525, "symmetry": "B1", "area_percent_of_strongest": "<1", "kinetic_energy_and_motion": "H 92%; bends NH₂ groups"}, {"frequency_cm-1": 1526, "symmetry": "B3", "area_percent_of_strongest": "<1", "kinetic_energy_and_motion": "H 92%; bends NH₂ groups"}, {"frequency_cm-1": 1533, "symmetry": "A", "area_percent_of_strongest": "<1", "kinetic_energy_and_motion": "H 93%; bends NH₂ groups"}, {"frequency_cm-1": 1554, "symmetry": "A", "area_percent_of_strongest": "<1", "kinetic_energy_and_motion": "H 93%; bends NH₂ groups"}, {"frequency_cm-1": 1556, "symmetry": "B2", "area_percent_of_strongest": "<1", "kinetic_energy_and_motion": "H 93%; bends NH₂ groups"}, {"frequency_cm-1": 1567, "symmetry": "B1", "area_percent_of_strongest": "<1", "kinetic_energy_and_motion": "H 93%; bends NH₂ groups"}, {"frequency_cm-1": 1582, "symmetry": "B3", "area_percent_of_strongest": "<1", "kinetic_energy_and_motion": "H 92%; bends NH₂ groups"}, {"frequency_cm-1": 1583, "symmetry": "B2", "area_percent_of_strongest": "<1", "kinetic_energy_and_motion": "H 93%; bends NH₂ groups"}, {"frequency_cm-1": 1587, "symmetry": "B1", "area_percent_of_strongest": "<1", "kinetic_energy_and_motion": "H 92%; bends NH₂ groups"}, {"frequency_cm-1": 1607, "symmetry": "B2", "area_percent_of_strongest": "<1", "kinetic_energy_and_motion": "H 93%; bends NH₂ groups"}, {"frequency_cm-1": 1610, "symmetry": "A", "area_percent_of_strongest": "<1", "kinetic_energy_and_motion": "H 93%; bends NH₂ groups"}, {"frequency_cm-1": 3407, "symmetry": "B1", "area_percent_of_strongest": 9, "kinetic_energy_and_motion": "H 95%; stretches N–H symmetrically"}, {"frequency_cm-1": 3407, "symmetry": "B2", "area_percent_of_strongest": "<1", "kinetic_energy_and_motion": "H 95%; stretches N–H symmetrically"}, {"frequency_cm-1": 3408, "symmetry": "B3", "area_percent_of_strongest": 7, "kinetic_energy_and_motion": "H 95%; stretches N–H symmetrically"}, {"frequency_cm-1": 3408, "symmetry": "A", "area_percent_of_strongest": 54, "kinetic_energy_and_motion": "H 95%; stretches N–H symmetrically"}, {"frequency_cm-1": 3430, "symmetry": "A", "area_percent_of_strongest": 100, "kinetic_energy_and_motion": "H 95%; stretches N–H symmetrically"}, {"frequency_cm-1": 3430, "symmetry": "B2", "area_percent_of_strongest": "<1", "kinetic_energy_and_motion": "H 95%; stretches N–H symmetrically"}, {"frequency_cm-1": 3430, "symmetry": "B3", "area_percent_of_strongest": 3, "kinetic_energy_and_motion": "H 95%; stretches N–H symmetrically"}, {"frequency_cm-1": 3430, "symmetry": "B1", "area_percent_of_strongest": 7, "kinetic_energy_and_motion": "H 95%; stretches N–H symmetrically"}, {"frequency_cm-1": 3434, "symmetry": "B1", "area_percent_of_strongest": "<1", "kinetic_energy_and_motion": "H 95%; stretches N–H symmetrically"}, {"frequency_cm-1": 3434, "symmetry": "A", "area_percent_of_strongest": 36, "kinetic_energy_and_motion": "H 95%; stretches N–H symmetrically"}, {"frequency_cm-1": 3435, "symmetry": "B2", "area_percent_of_strongest": "<1", "kinetic_energy_and_motion": "H 95%; stretches N–H symmetrically"}, {"frequency_cm-1": 3435, "symmetry": "B3", "area_percent_of_strongest": 5, "kinetic_energy_and_motion": "H 95%; stretches N–H symmetrically"}, {"frequency_cm-1": 3475, "symmetry": "B1", "area_percent_of_strongest": 7, "kinetic_energy_and_motion": "H 92%; stretches N–H antisymmetrically"}, {"frequency_cm-1": 3476, "symmetry": "B3", "area_percent_of_strongest": 6, "kinetic_energy_and_motion": "H 92%; stretches N–H antisymmetrically"}, {"frequency_cm-1": 3476, "symmetry": "B2", "area_percent_of_strongest": "<1", "kinetic_energy_and_motion": "H 92%; stretches N–H antisymmetrically"}, {"frequency_cm-1": 3476, "symmetry": "A", "area_percent_of_strongest": 8, "kinetic_energy_and_motion": "H 92%; stretches N–H antisymmetrically"}, {"frequency_cm-1": 3503, "symmetry": "B3", "area_percent_of_strongest": "<1", "kinetic_energy_and_motion": "H 92%; stretches N–H antisymmetrically"}, {"frequency_cm-1": 3505, "symmetry": "B1", "area_percent_of_strongest": 1, "kinetic_energy_and_motion": "H 92%; stretches N–H antisymmetrically"}, {"frequency_cm-1": 3505, "symmetry": "A", "area_percent_of_strongest": 8, "kinetic_energy_and_motion": "H 92%; stretches N–H antisymmetrically"}, {"frequency_cm-1": 3506, "symmetry": "B1", "area_percent_of_strongest": 4, "kinetic_energy_and_motion": "H 92%; stretches N–H antisymmetrically"}, {"frequency_cm-1": 3506, "symmetry": "B3", "area_percent_of_strongest": 5, "kinetic_energy_and_motion": "H 92%; stretches N–H antisymmetrically"}, {"frequency_cm-1": 3507, "symmetry": "B2", "area_percent_of_strongest": 7, "kinetic_energy_and_motion": "H 92%; stretches N–H antisymmetrically"}, {"frequency_cm-1": 3508, "symmetry": "B2", "area_percent_of_strongest": 2, "kinetic_energy_and_motion": "H 92%; stretches N–H antisymmetrically"}, {"frequency_cm-1": 3509, "symmetry": "A", "area_percent_of_strongest": 26, "kinetic_energy_and_motion": "H 92%; stretches N–H antisymmetrically"}], "optical_modes_by_where_symmetry_allows_them": {"Raman": "32A", "Raman and infrared": "36B1 + 32B2 + 35B3"}, "mean_electronic_permittivity": 2.7}, "structure": {"cell": {"a": 4.896, "b": 15.46, "c": 9.91}, "sites": [["Li", "4a", 0.0034, 0, 0], ["Li", "4b", 0, 0.3418, 0.25], ["Li", "4b", 0, 0.8409, 0.25], ["Li", "4b", 0, 0.9978, 0.25], ["Zn", "4b", 0, 0.1699, 0.25], ["N", "8c", 0.2028, 0.0867, 0.3738], ["N", "8c", 0.2387, 0.0812, 0.8683], ["N", "8c", 0.2492, 0.2529, 0.148], ["H", "8c", 0.0745, 0.2814, 0.6365], ["H", "8c", 0.0862, 0.4533, 0.3835], ["H", "8c", 0.0981, 0.4205, 0.8466], ["H", "8c", 0.1783, 0.2584, 0.0518], ["H", "8c", 0.2181, 0.1185, 0.4636], ["H", "8c", 0.2323, 0.1198, 0.9519]], "relaxed_in": "r²SCAN", "starting_structure": "a calculated one from the Materials Project"}, "ground_state": {"method": "r²SCAN", "program": "dft", "energy_above_hull_meV_per_atom": 0, "magnetic_order": "none"}, "notes_on_the_results": {"notes": ["In the vibration at 3430 cm⁻¹, with the largest move of an atom taken as 0.1 Å, the first-order changes of length include 0.00 to +0.11 Å for N–H (1.02 Å long).", "For the three strongest lines, the sites with at least 15% of the kinetic energy are: H1 (56%) and H4 (33%) in the A line at 3430 cm⁻¹; H6 (53%) and H2 (42%) in the A line at 3408 cm⁻¹; H5 (61%) and H3 (28%) in the A line at 3434 cm⁻¹. An element's sites are numbered in the structure's order."]}, "run_times": {"this_property": ["r²SCAN DFPT Γ-point phonons, permittivity and Born charges with their ground state (46 atoms, 45 k-points, further k-points of its own for the field's response): 2.1 min on 16 vCPUs (Intel Xeon).", "r²SCAN DFPT Raman tensors and χ⁽²⁾ with their ground state (46 atoms, 12 k-points, 96-point k-mesh for the density and further k-points of its own for the field's response): 98 s on 16 vCPUs (Intel Xeon).", "Together these used 59 vCPU-minutes."]}}